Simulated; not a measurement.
{"formula": "Ga2I3", "space_group": "P2_1/c", "property": "Bader charges", "method": {"name": "r²SCAN+rVV10, with Bader's analysis of the density", "program": "our DFT code", "known_error": "In our tests on over 100 crystals, our DFT code's and VASP's mean charges of an element differed by 0.01 e in the median, and by about 0.3 e at most, in perchlorates, where our DFT code's match a calculation with all the electrons."}, "notes": ["Sites are numbered by element in the order of the structure's list, and are given only where an element's atoms differ by 0.05 e or more.", "A Bader charge is not an oxidation state: in a salt it's usually smaller, and in an alloy it also counts how the atoms share the space.", "Our own script averages the atoms' charges, and gives any maximum of the density on a bond between two like atoms of a non-metal or metalloid to those atoms.", "The values leave out spin–orbit coupling.", "The remaining notes are on the crystal's structure and ground state.", "The gap of a halide in r²SCAN+rVV10 is typically 25 to 35% too narrow, by our tests."], "values": {"mean_charges_e": {"Ga": 0.67, "I": -0.44}, "charges_of_unlike_sites_e": {"Ga1": 0.74, "Ga2": 0.59}, "mean_basin_volumes_Å3": {"Ga": 21.8, "I": 46.7}}, "structure": {"cell": {"a": 7.605, "b": 8.495, "c": 13.577, "beta": 123.12}, "sites": [["Ga", "4e", 0.1254, 0.0987, 0.0593], ["Ga", "4e", 0.2511, 0.6277, 0.2939], ["I", "4e", 0.0604, 0.6629, 0.9146], ["I", "4e", 0.3134, 0.2026, 0.9575], ["I", "4e", 0.4145, 0.5132, 0.7639]], "relaxed_in": "r²SCAN+rVV10", "starting_structure": "a measured one from the Crystallography Open Database"}, "ground_state": {"method": "r²SCAN+rVV10", "program": "our DFT code", "energy_above_hull_meV_per_atom": 9, "magnetic_order": "none"}, "run_times": {"this_property": ["Our DFT code, r²SCAN+rVV10 single point with Bader charges (20 atoms, 60 k-points): 21 s on 16 vCPUs (AMD EPYC)."]}}